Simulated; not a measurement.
{"formula": "Rb4ThMo4O16", "space_group": "C2/c", "property": "point defect", "of": {"defect": "Nb on Th's site"}, "method": {"name": "r²SCAN supercell at one k-point, searched from several starting structures in PBEsol, relaxed in VASP, given its energies by single points in our DFT code, corrected for its size, and set against HSE06's band edges", "program": "VASP 6.6.1 for the supercells' structures, with our DFT code for their energies, our DFT code for the band edges and the permittivity, our DFT code for the search for higher spins, and pydefect 0.10.1 for the correction", "known_error": "Twenty donors' levels were 0.15 eV from measured ones on average, but the seven deeper than 0.1 eV were 0.4 off and the worst 1.4; formation energies were 0.5 eV off for Schottky and Frenkel pairs, nearly all in halides, and a like calculation of neutral oxygen vacancies was 0.8 eV off. All those tests but the oxygen vacancies' had VASP's energies for the supercells, and not our DFT code's. For those energies the cells weren't relaxed again in our DFT code, which would usually change the energies only slightly. A capture's relaxation and emission peak are more sensitive to that."}, "notes": ["Charges from +1 to −3 were calculated, in a supercell of 100 atoms whose images lie 12.8 Å apart. There, at one mean-value k-point, away from Γ, VASP relaxed 21 defect structures with PBEsol, and then, with r²SCAN, the best at each charge that the defect held. A relaxation stops, often at its first step in the second functional, once it is predicted to gain under 4 meV more in the first or 8 meV in the second, and that gain is counted. One that runs out of steps may have up to 50 meV left. The size correction (after Kumagai and Oba) uses a static permittivity of 7.3 to 10.3 by axis.", "The remaining notes are on the crystal's structure and ground state.", "In a wide-gap oxide of Ti, V, Nb, Ta, Mo or W, the gap in r²SCAN is typically 0 to 15% below the measured edge of absorption, by our tests."], "caution": "Some of these results are doubtful; see the notes after them.", "structure": {"cell": {"a": 26.921, "b": 6.39, "c": 11.408, "beta": 114.05}, "sites": [["Rb", "8f", 0.1106, 0.2483, 0.2058], ["Rb", "8f", 0.2253, 0.2523, 0.6494], ["Th", "4e", 0, 0.7475, 0.25], ["Mo", "8f", 0.0509, 0.2453, 0.474], ["Mo", "8f", 0.1637, 0.2176, 0.9182], ["O", "8f", 0.0027, 0.0535, 0.381], ["O", "8f", 0.0318, 0.362, 0.5919], ["O", "8f", 0.0554, 0.4408, 0.3678], ["O", "8f", 0.0911, 0.1583, 0.8393], ["O", "8f", 0.114, 0.1328, 0.5546], ["O", "8f", 0.1806, 0.4221, 0.8389], ["O", "8f", 0.1834, 0.2852, 0.0804], ["O", "8f", 0.1976, 0.01, 0.4051]], "relaxed_in": "r²SCAN", "starting_structure": "a measured one from the Crystallography Open Database"}, "values": {"host_band_gap_eV": 5.15, "stable_charges": [1, 0, -1, -2], "further_charges_may_be_stable": true, "transition_levels": [{"charges": "+1/0", "above_valence_band_eV": 3.68, "below_conduction_band_eV": 1.46}, {"charges": "0/-1", "above_valence_band_eV": 4.38, "below_conduction_band_eV": 0.77}, {"charges": "-1/-2", "above_valence_band_eV": 5.1, "below_conduction_band_eV": 0.04}], "formation_energy_with_fermi_level_at_valence_band_top_eV": {"+1": -2.0, "0": 1.68, "-1": 6.06, "-2": 11.17}, "formation_energy_with_fermi_level_in_mid_gap_eV": null, "growth_for_these_energies": {"favours_the_defect": "most", "chemical_potentials_from_elements_at_0_K_eV": {"Nb": null, "Th": null}, "in_equilibrium_with": null}, "unpaired_electrons": {"+1": 0, "0": 1, "-1": 2, "-2": 3}, "capture_of_a_carrier": {"charge_before": 0, "captures": "hole", "zero_phonon_line_eV": 3.68, "relaxation_energy_eV": 0.7, "mean_phonon_energy_meV": 90, "huang_rhys_factor": 7.8, "classical_barrier_to_nonradiative_capture_eV": 3.16, "emission_peak_if_radiative_eV": 2.98, "emission_width_at_300_K_eV": 0.61}}, "ground_state": {"method": "r²SCAN", "program": "our DFT code", "energy_above_hull_meV_per_atom": 0, "magnetic_order": "none"}, "notes_on_the_results": {"notes": ["Aligned by the mean electrostatic potential, HSE06's valence-band top lies 0.71 eV below r²SCAN's, and its conduction-band bottom 0.37 eV above r²SCAN's, whose gap is 4.06 eV with the supercell's settings. These values leave out spin–orbit coupling, which hardly changes the ground state's gap. Unless it is said below, a deep level stays put while those edges move, so its depth changes by that edge's shift.", "The formation energies and levels are from single points in our DFT code with r²SCAN, at the same k-point, on the structures that VASP relaxed: the perfect cell's and the defect's at charges of +1, 0, −1, −2 and −3. The elements' energies are our DFT code's too, as the chemical potentials are. The structures, the spins, the orbitals that decide which states count and the relaxation that follows a capture are VASP's. So are r²SCAN's own gap and band edges above, and the energy by which the perfect crystal traps a carrier, which therefore compares only roughly with the energies here.", "At a charge of +1, it has 7 O at 1.94 to 2.19 Å, where Th had 8 O at 2.32 to 2.50 Å (of which 1 O is now 3.66 Å away), and lies 0.3 Å off the site, and 3 O atoms have moved 0.8 to 1.0 Å off their sites. At a charge of 0, with one unpaired electron and 70% of the atoms' spin on one Nb, it has 7 O at 2.03 to 2.21 Å, where Th had 8 O at 2.32 to 2.50 Å (of which 1 O is now 3.65 Å away), and lies 0.3 Å off the site, and 2 O atoms have moved 0.8 to 1.0 Å off their sites. At a charge of −1, with two unpaired electrons and 67% of the atoms' spin on one Nb, it has 7 O at 2.14 to 2.24 Å, where Th had 8 O at 2.32 to 2.50 Å (of which 1 O is now 3.67 Å away), and lies 0.3 Å off the site, and 2 O atoms have moved 0.8 to 1.0 Å off their sites. At a charge of −2, with three unpaired electrons and 47% of the atoms' spin on one Nb, it has 7 O at 2.13 to 2.30 Å, where Th had 8 O at 2.32 to 2.50 Å (of which 1 O is now 3.76 Å away), and lies 0.3 Å off the site, and 2 O atoms have moved 0.8 to 1.1 Å off their sites.", "Where a closed shell's last filled and first empty orbitals lay close in energy and were at least partly localised, our DFT code relaxed it in r²SCAN both without spin and as a triplet. For the charge of −3, where they lay 0.11 eV apart, the triplet was then relaxed in VASP too, and there it lies 0.04 eV lower than the closed shell once the spread carriers have moved with the band edges (0.41 eV lower before), and so takes its place. So the spin at −3 is unsure in r²SCAN. The same test on that triplet gave a quintet, which puts an electron into the conduction band, and so isn't counted as a state of the defect; its total energy is 0.09 eV lower than the triplet's. With the true, wider gap the defect might hold such a quintet, so the spin at −3 is unsure in r²SCAN. No state with opposed spins and no net moment was sought.", "For the charge of −3 the higher spin is passed over only for how its spread carriers are counted. With the true, wider gap the defect might hold them otherwise than in r²SCAN, and that spin might then be the lower. So the energy at a charge of −3 turns on that, and isn't settled.", "At a charge of 0 the defect can capture a hole from the valence-band top, which frees 3.68 eV. The atoms then move, by 2.4 amu^½ Å in mass-weighted distance, and give 0.70 eV to phonons, so the emission peaks at 2.98 eV. Of that relaxation, 0.33 eV is the correction for the cell's size, mostly for the ions' polarisation beyond it. The motion and its forces are only those within the cell. By the forces that set off that motion, the phonons' mean energy is 90 meV, and so the Huang–Rhys factor is 7.8. That makes the band 0.59 eV wide at half its height in the cold, and 0.61 eV at 300 K. The two states' parabolas cross 3.2 eV up, which is the classical barrier to capture without light. Any error in HSE06's gap passes into these energies. Stiff modes rule the phonons' mean energy, so the Huang–Rhys factor is a lower bound. This isn't the light of a transition within Nb's own d or f shells, which wasn't calculated. The hole is taken from its band's edge, though by this method it first traps itself in this crystal, by 0.89 eV, which would lower the zero-phonon line by as much. In our tests in GaN, this method's emission peaks were 0.15 to 0.9 eV too low.", "Where Nb has a partly filled d or f shell, its levels are less sure, since r²SCAN misplaces such a shell. That near the conduction-band bottom, and at so high a charge, (−1/−2) may not lie in the gap at all, given the error of the correction for the cell's size.", "This method gives each carrier all of its band edge's move from r²SCAN to HSE06, or none of it, though a carrier may really take a part. Carriers in a wide orbital are given all of it, which raises the calculated state by 0.4 eV at a charge of −3, and may be too much. So the energy at a charge of −3 turns on that, and isn't settled.", "O₂ is taken as no richer than at 1000 K and 1 bar, and all else is at 0 K. With the Fermi level near enough to the valence-band top its energy is below zero, so it would form until it had pushed the Fermi level back.", "The level (−1/−2) lies inside r²SCAN's own conduction band, and would leave the gap if it moved with that edge to HSE06's. By this method, the last electron at a charge of −1 and −2 is bound hardly more deeply, if at all, than one that traps itself in the perfect crystal, which gains 1.05 eV with its self-interaction avoided. So it may belong or pass to the host, and those charges may not be stable. Each charge's spin was chosen at a k-point that splits degenerate levels, and in PBEsol unless another came close there or a triplet was run as above, so a higher one may be the true one. Only the nearest neighbours are listed, so longer bonds may be left out. In such a compound of Mo, HSE06's gap may be too wide as well as too narrow, and the levels' depths err with it. The edges' error also passes into the formation energies of charged states, and of those with a shallow or localised carrier.", "A further or more stable competing phase may rule out the chemical potentials that this study found for its formation energies, so those potentials aren't given. That would shift all its formation energies alike, by up to some tenths of an eV, so some of them aren't given. The transition levels don't depend on the chemical potentials."]}, "run_times": {"this_property": ["Our DFT code, r²SCAN single point (50 atoms, 15 k-points): 12 s on 16 vCPUs (AMD EPYC).", "Our DFT code, HSE06 single point with band energies (50 atoms, 9 k-points, bands at 4 k-points): 6.1 min on 32 vCPUs (AMD EPYC).", "Our DFT code, r²SCAN single point with band energies (50 atoms, 36 k-points, bands at 4 k-points): 22 s on 16 vCPUs (AMD EPYC).", "Our DFT code, r²SCAN DFPT Γ-point phonons, permittivity and Born charges with their ground state (50 atoms, 15 k-points, further k-points of its own for the field's response): 4.4 min on 16 vCPUs (AMD EPYC).", "pydefect, finite-size charge corrections, 28 runs: 2 to 4 s each on 4 vCPUs, summing to 78 s.", "Our DFT code, r²SCAN relaxation of a supercell's atoms, to compare its spins (100 atoms, 1 k-point, 3 steps): 3.1 min on 4 vCPUs (Intel Xeon).", "Our DFT code, r²SCAN relaxation of a supercell's atoms, to compare its spins, 3 runs (100 atoms, 1 k-point, spin-polarised): from 3.3 min (6 steps) to 7.7 min (9 steps) on 16 vCPUs (Intel Xeon), summing to 18 min.", "Our DFT code, r²SCAN single point, 6 runs (100 atoms, 1 k-point): from 2.2 min to 5.3 min (both of those: spin-polarised, charged cell) on 4 vCPUs (Intel Xeon), summing to 22 min.", "Its runs, timed or not, include those on the perfect crystal, and any on an element, but not those behind its hull of competing phases."]}}